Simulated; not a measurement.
{"case": "Cu as an interstitial at the interface of GaP on Si(001)", "method": "The results below are calculated by density functional theory, and not measured. Each follows the name of its functional. The learned potential PET-MAD relaxed 113 starting structures. From its lowest, the roomiest holes, forms found in other regions and displacements of the best, r²SCAN in our DFT code (PAW, 500 eV, Gaussian smearing of 0.1 eV) relaxed 41 to 0.02 eV/Å on a shifted 3×3 k-mesh, and gave the listed sites' values on 7×7. The cell keeps the clean superlattice's size. HSE06, also in our DFT code, ran on the whole cell at r²SCAN's structures. Its value is its difference from r²SCAN on 3×3, added to r²SCAN's. Taking that on 2×2 instead moves the energies and shifts that are given by up to 0.01 eV. Band edges are the bulk crystal's in the same functional, placed in the cell by the potential at its atoms. For the lower density, only each region's lowest site, and any undistorted rival of a distorted one, were relaxed again by r²SCAN in a wider cell, with spin where they had it and values on 4×4. The meshes leave a change of under about 0.03 eV between the densities unresolved. A site has spin only where a moment is given. Nothing has spin–orbit coupling.", "check_against_measurements": "Eight partition energies, of B, P and As between Si or Ge and SiGe and of Be and Zn at junctions on GaAs and InP, were compared with values worked out from measured concentrations, after scaling to the measured alloy where that differed. r²SCAN had the preferred side right in all eight and missed them by 0.05 eV (root mean square), and HSE06 by 0.07 eV, against 0.12 eV for guessing no preference. Arsenic was tested only against Ge, and the values on Si are means over two ordered alloys, of which that with 25% Ge gave P no preference. No measurement tested the segregation energies to the interface itself, the shifts, the offsets, any interstitial, any other dopant or host, or any other sort of junction.", "numerical_checks": "In 13 cases at such junctions, r²SCAN single points in VASP came within 0.02 eV of our DFT code's for one segregation energy each and any shift, and a finer k-mesh moved those by up to 0.02 eV. A longer search found no lower site for that energy. In eight more, with Li, Na, Cu, Br, Tl, Pb, Sc and Cd, r²SCAN in VASP came within 0.03 eV.", "limits": "This is one ordered interface at 0 K, with one dopant atom in each cell. It has no steps, dislocations, vacancies, clusters or second phases, which can dominate a real sample, and nothing tests whether so much of the dopant would dissolve.", "interface": "Calculated figures here are r²SCAN's, unless another method is named. The cell is a coherent (001) superlattice of 27 Å of Si and 27 Å of GaP, in the diamond and zinc-blende structures, at r²SCAN's lattice constant of Si (a = 5.444 Å). The GaP is compressed by 0.1% in the plane. Each interface has one plane of Si and Ga in a chequered pattern, between a plane of Si and one of P, which keeps it neutral. The atoms and the period were relaxed in r²SCAN from the ideal lattice's sites. No other arrangement was tried, and there are no dislocations.", "definitions": "The segregation energy is that of the cell with Cu on the lowest site found at the interface, less that with it on the lowest found in one side's interior, both as an interstitial. It is negative where the dopant prefers the interface, which reaches from about 3.4 Å under the boundary to 3.4 Å over it. The boundary is the height at which Si, below, meets GaP. The energies in sites count from that lowest site at the interface. Every cell is neutral and has one dopant, so in an interior too the dopants form a sheet. Its carriers can pass to the other side, 1 to 2 nm away, so that reference isn't a bulk crystal's at a set Fermi level. The shift is the rise that the dopant gives to the bands of GaP against those of Si, from the electrostatic potential at each side's deep atoms, followed along its slope to the boundary. Only one of the cell's two interfaces is doped. An offset is the edge of GaP less that of Si. Cu was also tried in place of Si, with DFT only where the potential put that near the lowest. Sites that replace different atoms are compared at the chemical potentials that the crystals Si and GaP set. It wasn't tried in place of Ga or P, where it may lie lower.", "dopant_density_in_1e14_per_cm2": 1.69, "segregation_energy_eV": {"from the interior of Si": {"r2SCAN": 0.0, "HSE06": 0.01}, "from the interior of GaP": {"r2SCAN": -0.74, "HSE06": -0.68}}, "band_offset_shift_eV": {"r2SCAN": null, "HSE06": null}, "lowest_site_at_the_interface": {"relaxed_in": "r2SCAN", "place": "the interface", "sort": "as an interstitial", "height_over_the_boundary_A": -2.8, "neighbours": "9 Si at 2.38 to 2.75 Å"}, "partition_energy_eV": {"inside GaP less inside Si": {"r2SCAN": 0.74, "HSE06": 0.69}}, "band_offsets_eV": {"r2SCAN": {"clean": {"valence": -0.71, "conduction": 0.36}}, "HSE06": {"clean": {"valence": -0.76, "conduction": 0.32}}}, "at_a_lower_density_in_r2SCAN": {"dopant_density_in_1e14_per_cm2": 0.84, "segregation_energy_eV": {"from the interior of Si": 0.0, "from the interior of GaP": -0.77}, "band_offset_shift_eV": null, "neighbours_at_the_interface": "9 Si at 2.39 to 2.75 Å"}, "sites": [{"relaxed_in": "r2SCAN", "place": "the interior of Si", "sort": "as an interstitial", "height_over_the_boundary_A": -14.9, "neighbours": "10 Si at 2.41 to 2.75 Å", "counts_as_the_interface": false, "energy_eV": {"r2SCAN": 0.0}}, {"relaxed_in": "r2SCAN", "place": "the interior of Si", "sort": "as an interstitial", "height_over_the_boundary_A": -13.6, "neighbours": "10 Si at 2.41 to 2.75 Å", "counts_as_the_interface": false, "energy_eV": {"r2SCAN": 0.0, "HSE06": -0.01}}, {"relaxed_in": "r2SCAN", "place": "the interface", "sort": "as an interstitial", "height_over_the_boundary_A": -4.1, "neighbours": "10 Si at 2.40 to 2.79 Å", "counts_as_the_interface": true, "energy_eV": {"r2SCAN": 0.03, "HSE06": 0.02}, "band_offset_shift_eV": {"r2SCAN": null, "HSE06": null}}, {"relaxed_in": "r2SCAN", "place": "the interface", "sort": "as an interstitial", "height_over_the_boundary_A": -2.8, "neighbours": "9 Si at 2.38 to 2.75 Å", "counts_as_the_interface": true, "energy_eV": {"r2SCAN": 0.0, "HSE06": 0.0}, "band_offset_shift_eV": {"r2SCAN": null, "HSE06": null}}, {"relaxed_in": "r2SCAN", "place": "the interface", "sort": "as an interstitial", "height_over_the_boundary_A": -2.7, "neighbours": "9 Si at 2.41 to 2.79 Å and 1 Ga at 2.70 Å", "counts_as_the_interface": true, "energy_eV": {"r2SCAN": 0.04}, "band_offset_shift_eV": {"r2SCAN": null}}, {"relaxed_in": "r2SCAN", "place": "the interface", "sort": "as an interstitial", "height_over_the_boundary_A": -0.1, "neighbours": "5 Si at 2.36 to 2.76 Å, 2 P at 2.44 Å and 3 Ga at 2.76 to 2.92 Å", "counts_as_the_interface": true, "energy_eV": {"r2SCAN": 0.32}, "band_offset_shift_eV": {"r2SCAN": null}}, {"relaxed_in": "r2SCAN", "place": "the first atomic layer of Si", "sort": "in place of Si", "height_over_the_boundary_A": 0.2, "neighbours": "2 P at 2.22 Å and 2 Si at 2.35 Å", "replaces_atom": 79, "counts_as_the_interface": true, "energy_eV": {"r2SCAN": -0.04, "HSE06": 0.35}, "band_offset_shift_eV": {"r2SCAN": null, "HSE06": null}}, {"relaxed_in": "r2SCAN", "place": "the interior of GaP", "sort": "as an interstitial", "height_over_the_boundary_A": 10.9, "neighbours": "4 P at 2.38 to 2.39 Å and 6 Ga at 2.77 to 2.79 Å", "counts_as_the_interface": false, "energy_eV": {"r2SCAN": 0.75}}, {"relaxed_in": "r2SCAN", "place": "the interior of GaP", "sort": "as an interstitial", "height_over_the_boundary_A": 13.6, "neighbours": "4 P at 2.38 to 2.39 Å and 6 Ga at 2.76 to 2.79 Å", "counts_as_the_interface": false, "energy_eV": {"r2SCAN": 0.74, "HSE06": 0.68}}], "change_in_an_electrons_potential_energy": {"about": "In r²SCAN, with the dopant on that lowest site: the median over the other atoms in slices of 4 Å, against the deep atoms of Si.", "height_over_the_boundary_A": [-25, -22, -18, -14, -10, -5, -2, 2, 5, 10, 14, 18, 22, 26], "eV": [0.01, 0.02, 0.02, 0.01, -0.05, -0.17, -0.32, -0.17, -0.13, -0.1, -0.07, -0.05, -0.03, -0.01]}, "why_null": ["For r²SCAN's shift, HSE06's shift, the lower density's shift and a shift in sites: the doped cell has a partly filled band or bent bands, so that the shift depends on where it's read."], "structures": {"about": "Cartesian positions in Å, both relaxed in r²SCAN. The doped one has the lowest site at the interface, and began from PET-MAD's relaxed structure. Atoms count from 1.", "cell": [[7.6995, 0.0, 0.0], [0.0, 7.6995, 0.0], [0.0, 0.0, 54.4692]], "boundary_z": 26.53, "clean": ["Si 1.954 0.000 0.697", "Si 5.804 3.850 0.697", "Si 5.744 0.000 0.697", "Si 1.895 3.850 0.697", "Si 1.924 1.925 2.053", "Si 5.774 5.775 2.053", "Si 1.924 5.775 2.053", "Si 5.774 1.925 2.053", "Si 3.849 1.946 3.414", "Si -0.001 5.796 3.414", "Si 3.849 5.754 3.414", "Si -0.001 1.904 3.415", "Si -0.001 0.000 4.793", "Si 3.849 3.850 4.792", "Si 3.849 0.000 4.757", "Si -0.001 3.850 4.757", "Si 1.932 0.000 6.136", "Si 5.782 3.850 6.136", "Si 5.766 0.000 6.136", "Si 1.917 3.850 6.136", "Si 1.924 1.925 7.497", "Si 5.774 5.775 7.497", "Si 1.924 5.775 7.497", "Si 5.774 1.925 7.497", "Si 3.849 1.928 8.858", "Si -0.001 5.778 8.858", "Si 3.849 5.772 8.858", "Si -0.001 1.922 8.857", "Si -0.001 0.000 10.221", "Si 3.849 3.850 10.221", "Si 3.849 0.000 10.216", "Si -0.001 3.850 10.216", "Si 1.925 0.000 11.580", "Si 5.775 3.850 11.580", "Si 5.773 0.000 11.580", "Si 1.923 3.850 11.580", "Si 1.924 1.925 12.941", "Si 5.774 5.775 12.941", "Si 1.924 5.775 12.941", "Si 5.774 1.925 12.941", "Si 3.849 1.924 14.302", "Si -0.001 5.774 14.302", "Si 3.849 5.775 14.302", "Si -0.001 1.926 14.302", "Si -0.001 0.000 15.661", "Si 3.849 3.850 15.661", "Si 3.848 0.000 15.665", "Si -0.001 3.850 15.665", "Si 1.921 0.000 17.024", "Si 5.771 3.850 17.024", "Si 5.776 0.000 17.024", "Si 1.927 3.850 17.024", "Si 1.924 1.925 18.385", "Si 5.774 5.775 18.385", "Si 1.924 5.775 18.385", "Si 5.773 1.925 18.385", "Si 3.849 1.917 19.746", "Si -0.001 5.767 19.746", "Si 3.849 5.783 19.746", "Si -0.001 1.933 19.746", "Si -0.001 0.000 21.089", "Si 3.849 3.850 21.089", "Si 3.849 0.000 21.125", "Si -0.001 3.850 21.125", "Si 1.903 0.000 22.467", "Si 5.753 3.850 22.467", "Si 5.795 0.000 22.467", "Si 1.945 3.850 22.467", "Si 1.924 1.925 23.829", "Si 5.774 5.774 23.829", "Si 1.924 5.775 23.829", "Si 5.774 1.925 23.829", "Si 3.849 1.894 25.184", "Si 0.000 5.745 25.184", "Si 3.849 5.803 25.184", "Si -0.001 1.954 25.185", "Ga -0.001 0.000 26.506", "Ga 3.849 3.849 26.506", "Si 3.849 -0.001 26.549", "Si 0.000 3.850 26.549", "P 1.971 0.000 27.891", "P 5.821 3.850 27.890", "P 5.727 0.000 27.891", "P 1.877 3.849 27.891", "Ga 1.924 1.924 29.258", "Ga 5.774 5.775 29.259", "Ga 1.925 5.774 29.259", "Ga 5.774 1.925 29.258", "P 3.849 1.945 30.623", "P 0.000 5.795 30.623", "P 3.850 5.754 30.623", "P -0.001 1.904 30.623", "Ga 0.000 0.000 32.006", "Ga 3.849 3.850 32.006", "Ga 3.849 0.000 31.971", "Ga 0.000 3.850 31.971", "P 1.932 0.000 33.353", "P 5.782 3.850 33.353", "P 5.767 0.000 33.353", "P 1.917 3.850 33.353", "Ga 1.925 1.925 34.718", "Ga 5.774 5.775 34.718", "Ga 1.925 5.775 34.718", "Ga 5.774 1.925 34.718", "P 3.850 1.927 36.082", "P 0.000 5.777 36.082", "P 3.849 5.773 36.082", "P 0.000 1.923 36.082", "Ga 0.000 0.000 37.448", "Ga 3.849 3.850 37.448", "Ga 3.850 0.000 37.445", "Ga 0.000 3.850 37.445", "P 1.925 0.000 38.811", "P 5.775 3.850 38.811", "P 5.774 0.000 38.811", "P 1.924 3.850 38.811", "Ga 1.924 1.925 40.176", "Ga 5.774 5.775 40.176", "Ga 1.924 5.775 40.176", "Ga 5.774 1.925 40.176", "P 3.849 1.925 41.540", "P 0.000 5.774 41.540", "P 3.849 5.775 41.540", "P 0.000 1.926 41.540", "Ga -0.001 0.000 42.903", "Ga 3.849 3.850 42.903", "Ga 3.849 0.000 42.906", "Ga 0.000 3.850 42.906", "P 1.922 0.000 44.269", "P 5.772 3.850 44.269", "P 5.776 0.000 44.269", "P 1.926 3.850 44.269", "Ga 1.924 1.925 45.634", "Ga 5.774 5.775 45.634", "Ga 1.924 5.775 45.634", "Ga 5.774 1.925 45.634", "P 3.849 1.918 46.998", "P -0.001 5.767 46.998", "P 3.849 5.783 46.998", "P -0.001 1.933 46.998", "Ga 0.000 0.000 48.345", "Ga 3.849 3.850 48.345", "Ga 3.849 0.000 48.380", "Ga -0.001 3.850 48.380", "P 1.904 0.000 49.728", "P 5.753 3.850 49.728", "P 5.794 0.000 49.728", "P 1.945 3.850 49.728", "Ga 1.924 1.925 51.093", "Ga 5.774 5.775 51.093", "Ga 1.924 5.775 51.093", "Ga 5.774 1.925 51.092", "P 3.849 1.878 52.460", "P -0.001 5.728 52.461", "P 3.849 5.822 52.461", "P -0.001 1.972 52.460", "Ga -0.001 0.001 53.845", "Ga 3.849 3.850 53.845", "Si 3.849 0.000 53.802", "Si -0.001 3.850 53.802"], "doped": ["Si 1.955 0.005 0.697", "Si 5.804 3.855 0.697", "Si 5.745 0.005 0.697", "Si 1.895 3.855 0.697", "Si 1.925 1.930 2.051", "Si 5.775 5.780 2.051", "Si 1.925 5.780 2.051", "Si 5.775 1.930 2.051", "Si 3.850 1.951 3.411", "Si 0.000 5.801 3.412", "Si 3.850 5.759 3.411", "Si 0.000 1.909 3.412", "Si 0.000 0.005 4.789", "Si 3.850 3.855 4.787", "Si 3.850 0.005 4.752", "Si 0.000 3.855 4.752", "Si 1.933 0.005 6.130", "Si 5.782 3.855 6.129", "Si 5.767 0.005 6.130", "Si 1.917 3.855 6.129", "Si 1.926 1.930 7.489", "Si 5.774 5.779 7.489", "Si 1.925 5.779 7.489", "Si 5.774 1.930 7.489", "Si 3.850 1.933 8.850", "Si 0.000 5.782 8.848", "Si 3.850 5.776 8.850", "Si 0.000 1.928 8.848", "Si 0.000 0.005 10.208", "Si 3.850 3.855 10.212", "Si 3.850 0.005 10.206", "Si 0.000 3.855 10.205", "Si 1.924 0.005 11.566", "Si 5.777 3.855 11.569", "Si 5.776 0.005 11.566", "Si 1.923 3.855 11.569", "Si 1.923 1.929 12.927", "Si 5.777 5.781 12.927", "Si 1.923 5.781 12.927", "Si 5.777 1.929 12.927", "Si 3.850 1.927 14.283", "Si 0.000 5.781 14.290", "Si 3.850 5.783 14.282", "Si 0.000 1.929 14.290", "Si 0.000 0.005 15.652", "Si 3.850 3.855 15.633", "Si 3.850 0.005 15.647", "Si 0.000 3.855 15.650", "Si 1.927 0.005 17.011", "Si 5.765 3.855 17.001", "Si 5.773 0.005 17.011", "Si 1.935 3.855 17.001", "Si 1.936 1.935 18.365", "Si 5.764 5.775 18.365", "Si 1.935 5.775 18.365", "Si 5.764 1.935 18.365", "Si 3.850 1.934 19.742", "Si 0.000 5.746 19.700", "Si 3.850 5.776 19.741", "Si 0.000 1.966 19.698", "Si 0.000 0.007 20.984", "Si 3.850 3.855 21.099", "Si 3.850 0.005 21.108", "Si 0.000 3.855 21.112", "Si 1.838 0.005 22.435", "Si 5.764 3.855 22.469", "Si 5.862 0.005 22.435", "Si 1.936 3.855 22.468", "Si 1.900 1.937 23.837", "Si 5.800 5.773 23.837", "Si 1.900 5.773 23.837", "Si 5.799 1.937 23.837", "Si 3.850 1.920 25.220", "Si 0.000 5.752 25.219", "Si 3.850 5.799 25.216", "Si 0.000 1.960 25.219", "Ga 0.000 0.006 26.545", "Ga 3.850 3.861 26.583", "Si 3.850 0.008 26.605", "Si 0.000 3.856 26.585", "P 1.966 0.007 27.937", "P 5.836 3.857 27.940", "P 5.734 0.007 27.938", "P 1.864 3.857 27.939", "Ga 1.922 1.930 29.305", "Ga 5.778 5.784 29.306", "Ga 1.923 5.784 29.306", "Ga 5.778 1.930 29.306", "P 3.850 1.952 30.661", "P 0.001 5.801 30.668", "P 3.850 5.761 30.662", "P 0.001 1.914 30.668", "Ga 0.000 0.008 32.049", "Ga 3.850 3.856 32.045", "Ga 3.850 0.007 32.011", "Ga 0.001 3.857 32.017", "P 1.934 0.007 33.390", "P 5.781 3.857 33.391", "P 5.767 0.007 33.390", "P 1.920 3.857 33.391", "Ga 1.926 1.932 34.754", "Ga 5.774 5.782 34.754", "Ga 1.926 5.782 34.754", "Ga 5.774 1.932 34.754", "P 3.850 1.933 36.116", "P 0.000 5.783 36.114", "P 3.850 5.780 36.116", "P 0.000 1.929 36.114", "Ga 0.000 0.006 37.479", "Ga 3.850 3.856 37.481", "Ga 3.850 0.007 37.478", "Ga 0.000 3.856 37.476", "P 1.925 0.006 38.839", "P 5.776 3.856 38.839", "P 5.775 0.006 38.839", "P 1.924 3.856 38.839", "Ga 1.925 1.931 40.202", "Ga 5.775 5.781 40.202", "Ga 1.925 5.781 40.202", "Ga 5.775 1.931 40.202", "P 3.850 1.930 41.563", "P 0.000 5.780 41.563", "P 3.850 5.781 41.563", "P 0.000 1.932 41.563", "Ga 0.000 0.006 42.925", "Ga 3.850 3.856 42.924", "Ga 3.850 0.006 42.928", "Ga 0.000 3.856 42.928", "P 1.923 0.006 44.287", "P 5.773 3.855 44.287", "P 5.777 0.006 44.287", "P 1.927 3.855 44.287", "Ga 1.925 1.931 45.650", "Ga 5.775 5.780 45.650", "Ga 1.925 5.780 45.650", "Ga 5.775 1.931 45.650", "P 3.850 1.923 47.011", "P 0.000 5.772 47.011", "P 3.850 5.788 47.011", "P 0.000 1.938 47.011", "Ga 0.000 0.005 48.357", "Ga 3.850 3.855 48.357", "Ga 3.850 0.005 48.393", "Ga 0.000 3.855 48.392", "P 1.905 0.005 49.736", "P 5.754 3.855 49.736", "P 5.795 0.005 49.736", "P 1.946 3.855 49.736", "Ga 1.925 1.930 51.099", "Ga 5.775 5.780 51.099", "Ga 1.925 5.780 51.099", "Ga 5.775 1.930 51.099", "P 3.850 1.883 52.464", "P 0.000 5.733 52.464", "P 3.850 5.827 52.464", "P 0.000 1.977 52.464", "Ga 0.000 0.005 53.847", "Ga 3.850 3.855 53.847", "Si 3.850 0.005 53.804", "Si 0.000 3.855 53.804", "Cu 3.849 0.013 23.714"]}, "run_times": ["r²SCAN relaxation in our DFT code, 46 runs (160 to 321 atoms): 74 to 1,005 s each on 16 vCPUs (AMD EPYC).", "search of the dopant's sites with the learned potential PET-MAD (160 atoms): 279 s on 16 vCPUs (Intel Xeon).", "r²SCAN single point in our DFT code, 30 runs (2 to 161 atoms): 4 to 600 s each on 16 vCPUs (AMD EPYC, Intel Xeon).", "run in our DFT code that needed a larger machine (160 atoms): 222 s on 16 vCPUs (AMD EPYC).", "HSE06 single point in our DFT code (160 atoms): 172 s on 60 vCPUs (Intel Xeon).", "HSE06 single point in our DFT code, 5 runs (160 to 161 atoms): 194 to 407 s each on 32 vCPUs (AMD EPYC).", "HSE06 single point in our DFT code, 7 runs (2 to 161 atoms): 7 to 237 s each on 16 vCPUs (AMD EPYC).", "r²SCAN single point in our DFT code (320 atoms): 264 s on 60 vCPUs (Intel Xeon).", "r²SCAN single point in our DFT code, 3 runs (321 atoms): 447 to 673 s each on 32 vCPUs (AMD EPYC).", "r²SCAN band edges of a bulk crystal in our DFT code, 4 runs (2 atoms): 4 to 9 s each on 16 vCPUs (AMD EPYC).", "HSE06 band edges of a bulk crystal in our DFT code, 2 runs (2 atoms): 6 to 13 s each on 16 vCPUs (AMD EPYC)."]}